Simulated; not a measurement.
{"formula": "Mn6Fe7", "space_group": "R-3m", "property": "altermagnetism and spin splitting", "method": {"name": "r²SCAN", "program": "dft", "known_error": "Its classing of a given order agreed with a second analysis for all 137 antiferromagnets in our tests, so it is as sure as the calculated order and structure."}, "notes": ["The remaining notes are on the crystal's structure and ground state.", "r²SCAN puts the magnetic metals Cr, Fe and Co too low in energy beside many of their compounds, so one that has been made can seem unstable, most of all where that element is among its competing phases.", "r²SCAN can give a metal moments that are too large, or that the real one lacks, and can choose the wrong order.", "r²SCAN's large moments on Mn made several metals' volumes over 5% too large in our tests."], "structure": {"cell": {"a": 4.737, "c": 25.777}, "sites": [["Mn", "6c", 0, 0, 0.1651], ["Mn", "6c", 0, 0, 0.3494], ["Mn", "6c", 0, 0, 0.4534], ["Fe", "3a", 0, 0, 0], ["Fe", "18h", 0.1646, 0.8354, 0.743]], "relaxed_in": "r²SCAN", "starting_structure": "a calculated one from the Alexandria database"}, "values": {"is_altermagnet": false, "largest_spin_moment_within_a_sphere_μB": 3.8}, "ground_state": {"method": "r²SCAN", "program": "dft", "energy_above_hull_meV_per_atom": 35, "magnetic_order": "antiferromagnetic"}, "notes_on_the_results": {"notes": ["In the calculated order, spins are parallel out to 2.34 Å, and opposed in all of the Mn3–Mn3 pairs at 2.40 Å and in none of the Fe1–Fe2 pairs at 2.41 Å. An element's sites are numbered as they come in the structure. The real crystal's pattern can be another.", "It isn't an altermagnet, since a translation takes one spin's atoms to the other's, which makes the two spins' bands the same at every k-point. None of the orders that were searched is one."]}}